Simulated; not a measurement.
{"material": "Li on AlGaAs₂(001)", "family": "semiconductors under one contact", "design": {"semiconductor": "AlGaAs2", "face": "(001)", "contact": "Li"}, "name": "Li on AlGaAs₂(001)", "semiconductor": "AlGaAs2", "semiconductor_face": "(001)", "contact": "Li", "contact_structure": "bcc", "contact_space_group": "Im-3m", "spin": "none, so any magnetic order is left out", "terminating_element": null, "segregated_element": null, "method": "Periodic cells of alternating semiconductor and contact, each with two interfaces and its own orientation of the contact, which takes the strain. The learned potential PET-MAD chose each cell's endings and arrangement. Our DFT code then relaxed all but the semiconductor's middle in r²SCAN (PAW, 480 eV). A barrier joins r²SCAN's Fermi level to the bulk's HSE06 band edges through the electrostatic potential in that middle, with spin–orbit coupling in the valence edge. It and the interface energy are means of the cell's two interfaces. The interface energy is against the bulk semiconductor and the strained contact, whose strain energy is the learned potential's, at the chemical potentials given, which are in the middle of any range that is left free, and against the pure element for any added atoms. That with no reservoir has each cell at the potentials that favour it least, of those that the two crystals allow with the difference between the two mixed elements held as given. A relaxation has settled once its forces are under 0.12 eV/Å and the next step promises under 0.03 eV, or once they are under 0.35 eV/Å and two steps have gained under 0.03 eV.", "check_against_measurements": {"summary": "The calculated electron barriers were compared with 84 published values, for cleanly laid metals and a few silicides on 16 semiconductors, and their difference between two semiconductors under one contact was 0.42 eV off (root mean square), or 0.38 eV without two partly finished cases. Diamond, SiC, GaN and ZnO were then set aside, as their barriers had been 0.6 to 1.2 eV off in separate checks of changing the contact, and on the other eleven it was 0.30 eV off, against 0.58 eV for predicting none, with barriers that were 0.16 eV too low on average, and nearly 0.4 eV on ZnS, ZnTe and CdTe. The difference between two contacts on one III–V crystal was worse than predicting none, and so was that between two nitrides or other such compounds on Si or Ge. On Ge, counting a later comparison, six of the seven contacts that were calculated under 0.35 eV measure 0.49 to 0.60. The ordered alloys, InAs, GaSb, AlSb, AlP, BP, BAs, BeTe, CdSe, the polar faces of CdS, compound contacts on any of these but Si and Ge, hole barriers, interface energies and the effect of changing the face are unchecked.", "properties": {"electron barrier": {"bar": "missed, with an error in a change of 0.42 eV, against a bar of 0.40 and 1.50 for predicting no change, once two partly finished cases are counted", "least_change_taken_as_resolved": "0.45 eV"}}, "failed": {"a barrier's change between two contacts on one III–V crystal": "an error in a change of 0.22 eV, against a bar of 0.40 and 0.17 for predicting no change", "a barrier's change between two nitrides or other such compounds on Si or Ge": "an error in a change of 0.36 eV, against a bar of 0.40 and 0.26 for predicting no change"}}, "notes": ["arsenic's chemical potential is against its layers as r²SCAN relaxed them, which lie much further apart than in grey arsenic", "every interface is clean and at 0 K; the search lets the outer 3 to 4 Å of each crystal mix, which for a reactive metal can take up most or all of the contact, as that may be only 11 Å thick", "the search is short and can miss the lowest arrangement, and the barriers have no image lowering or band bending", "the k-mesh is shifted to leave out the zone's centre, so states at a band's very edge aren't sampled; a negative barrier means that the Fermi level lies in the band, and its size is rough", "VASP supplied the band edges' small steps from the k-mesh to the true extrema, and the spin–orbit shift", "the two mixed elements' chemical potentials differ as the energies of formation of AlAs and GaAs do, or as nearly as the contact allows", "AlGaAs₂ is an ordered crystal, which stands for the alloy with equal parts", "a parent compound's calculated gap is 0.2 to 0.4 eV too narrow, so this crystal's is probably narrower than the real alloy's"], "caution": "Some of these results are doubtful; see the notes after them.", "electron_barrier_eV": 0.1, "hole_barrier_eV": 1.64, "hse06_band_gap_eV": 1.74, "interface_energy_J_per_m2": -2.17, "interface_energy_with_no_reservoir_J_per_m2": -1.8, "values_are": "means over the cells", "cells_without_a_result": 0, "barrier_standard_error_eV": 0.11, "barrier_standard_error_is": "from the difference between a cell's two interfaces", "chemical_potentials_against_the_elements_eV": {"Al": -0.79, "Ga": -0.45, "As": -0.45, "Li": 0.0}, "cells": [{"contact_face": "(110)", "contact_strains_percent": [0.0, -5.7], "area_angstrom2": 48.4, "formula": "Al11As28Ga12Li33", "electron_barrier_eV": 0.21, "hole_barrier_eV": 1.53, "interface_energy_J_per_m2": -2.38, "rough_electron_barriers_at_the_semiconductors_upper_and_lower_faces_from_the_field_in_its_middle_eV": [0.36, 0.07], "k_mesh": [6, 4, 1], "largest_force_eV_per_angstrom": 0.076, "relaxation_settled": true, "thickest_mixed_layer_angstrom": 5.4, "contact_atoms": 33, "contact_atoms_over_3.6_angstrom_from_the_semiconductors": 1, "structure_from_the_learned_potential": {"lattice_angstrom": [[4.015, 4.015, 0.0], [-8.029, 4.015, 0.0], [5.312, 0.054, 35.046]], "species": ["As", "Li", "Li", "Li", "Li", "Li", "Li", "As", "As", "As", "Li", "Li", "Li", "Li", "Al", "Al", "As", "As", "As", "Ga", "Ga", "Ga", "As", "As", "As", "Al", "Al", "Al", "As", "As", "As", "Ga", "Ga", "Ga", "As", "As", "As", "Al", "Al", "Al", "As", "As", "As", "Ga", "Ga", "Ga", "As", "As", "As", "Al", "Al", "Al", "As", "As", "As", "Li", "Ga", "Li", "Ga", "Li", "Li", "As", "Li", "As", "Li", "Li", "Li", "Li", "Li", "Li", "Ga", "As", "Li", "Li", "Li", "Li", "Li", "Li", "Li", "Li", "Li", "Li", "Li", "Li"], "cartesian_positions_angstrom": [[-0.259, 6.127, -14.859], [-0.008, 3.941, -13.462], [-3.942, 3.956, -13.139], [-4.872, 6.608, -12.969], [-1.647, 5.997, -12.738], [-2.411, 1.86, -13.194], [-0.05, 1.73, -12.003], [-1.902, 3.757, -11.707], [-6.05, 4.289, -11.831], [1.956, 4.057, -11.431], [-4.021, 4.009, -10.326], [-2.01, 6.009, -10.136], [-0.103, 4.102, -10.096], [-3.889, 7.916, -10.158], [-5.99, 6.032, -10.005], [-2.042, 2.011, -9.926], [-4.064, 2.053, -8.566], [-3.985, 5.987, -8.595], [0.016, 1.998, -8.542], [-4.019, 4.02, -7.08], [-4.026, 7.966, -7.083], [0.021, 4.076, -7.076], [-6.028, 4.009, -5.683], [2.014, 4.015, -5.676], [-2.002, 4.02, -5.69], [-2.007, 6.022, -4.256], [2.007, 2.007, -4.256], [-2.007, 2.007, -4.256], [0.0, 6.022, -2.844], [-4.015, 6.022, -2.844], [0.0, 2.007, -2.844], [-4.015, 4.015, -1.422], [0.0, 0.0, -1.422], [0.0, 4.015, -1.422], [-6.022, 4.015, 0.0], [2.007, 4.015, 0.0], [-2.007, 4.015, 0.0], [-2.007, 6.022, 1.411], [2.007, 2.007, 1.411], [-2.007, 2.007, 1.411], [0.0, 6.022, 2.822], [-4.015, 6.022, 2.822], [0.0, 2.007, 2.822], [-4.015, 4.015, 4.245], [0.0, 0.0, 4.245], [0.0, 4.015, 4.245], [-6.015, 4.024, 5.66], [1.995, 3.999, 5.688], [-2.002, 4.0, 5.693], [-1.954, 6.047, 7.045], [1.989, 1.986, 7.087], [-2.005, 1.979, 7.098], [-3.945, 6.103, 8.513], [-0.024, 6.03, 8.582], [-0.008, 1.961, 8.576], [-1.107, 3.985, 9.404], [-4.054, 4.097, 9.878], [2.001, 2.311, 10.001], [3.899, 4.013, 10.185], [-2.151, 1.499, 10.168], [-0.632, 5.903, 11.31], [-5.982, 4.263, 11.455], [-0.098, 2.444, 11.902], [-2.29, 3.663, 11.674], [-3.279, 6.056, 12.009], [2.32, 2.714, 13.113], [-4.323, 3.919, 13.407], [-2.232, 1.729, 13.6], [-7.186, 4.363, 13.689], [-1.649, 4.654, 14.014], [0.102, 2.827, 14.908], [-3.743, 6.111, 14.594], [0.528, 5.137, 16.058], [3.34, 4.21, 15.859], [-2.058, 6.53, 16.378], [-1.354, 2.873, 17.089], [2.199, 1.657, 15.891], [-3.593, 4.231, 16.304], [1.172, 3.266, 17.981], [-4.21, 5.636, 19.069], [-1.122, 4.09, 20.411], [-1.3, 1.079, 19.534], [-6.727, 4.341, 18.493], [-4.133, 2.538, 18.769]]}, "structure_relaxed_in_r2scan": {"lattice_angstrom": [[4.015, 4.015, 0.0], [-8.029, 4.015, 0.0], [5.359, 0.008, 35.053]], "species": ["As", "Li", "Li", "Li", "Li", "Li", "Li", "As", "As", "As", "Li", "Li", "Li", "Li", "Al", "Al", "As", "As", "As", "Ga", "Ga", "Ga", "As", "As", "As", "Al", "Al", "Al", "As", "As", "As", "Ga", "Ga", "Ga", "As", "As", "As", "Al", "Al", "Al", "As", "As", "As", "Ga", "Ga", "Ga", "As", "As", "As", "Al", "Al", "Al", "As", "As", "As", "Li", "Ga", "Li", "Ga", "Li", "Li", "As", "Li", "As", "Li", "Li", "Li", "Li", "Li", "Li", "Ga", "As", "Li", "Li", "Li", "Li", "Li", "Li", "Li", "Li", "Li", "Li", "Li", "Li"], "cartesian_positions_angstrom": [[-0.304, 6.153, -14.847], [-0.1, 3.902, -13.617], [-3.953, 4.008, -13.165], [-5.01, 6.564, -13.068], [-1.742, 6.012, -12.784], [-2.481, 1.852, -13.154], [-0.024, 1.631, -12.187], [-1.904, 3.768, -11.671], [-6.02, 4.271, -11.72], [1.979, 4.049, -11.386], [-3.993, 4.004, -10.316], [-1.989, 6.017, -10.12], [-0.087, 4.096, -10.119], [-3.883, 7.919, -10.154], [-5.983, 6.026, -10.005], [-2.012, 2.014, -9.947], [-4.033, 2.048, -8.536], [-3.986, 5.994, -8.549], [0.026, 2.002, -8.508], [-4.011, 4.021, -7.086], [-4.014, 7.972, -7.081], [0.028, 4.07, -7.083], [-6.018, 4.011, -5.665], [2.018, 4.015, -5.657], [-1.996, 4.021, -5.674], [-2.007, 6.022, -4.256], [2.007, 2.007, -4.256], [-2.007, 2.007, -4.256], [0.0, 6.022, -2.844], [-4.015, 6.022, -2.844], [0.0, 2.007, -2.844], [-4.015, 4.015, -1.422], [0.0, 0.0, -1.422], [0.0, 4.015, -1.422], [-6.022, 4.015, 0.0], [2.007, 4.015, 0.0], [-2.007, 4.015, 0.0], [-2.007, 6.022, 1.411], [2.007, 2.007, 1.411], [-2.007, 2.007, 1.411], [0.0, 6.022, 2.822], [-4.015, 6.022, 2.822], [0.0, 2.007, 2.822], [-4.015, 4.015, 4.245], [0.0, 0.0, 4.245], [0.0, 4.015, 4.245], [-6.014, 4.016, 5.644], [1.997, 3.998, 5.661], [-2.002, 4.0, 5.671], [-1.959, 6.037, 7.051], [1.992, 1.984, 7.075], [-2.008, 1.976, 7.087], [-3.958, 6.097, 8.471], [-0.012, 6.031, 8.536], [-0.007, 1.944, 8.513], [-1.04, 3.973, 9.434], [-4.053, 4.091, 9.869], [1.975, 2.336, 10.016], [3.907, 4.02, 10.153], [-2.152, 1.515, 10.217], [-0.657, 5.912, 11.363], [-5.995, 4.265, 11.411], [-0.096, 2.595, 12.088], [-2.294, 3.68, 11.628], [-3.29, 6.05, 12.042], [2.322, 2.748, 13.234], [-4.333, 3.899, 13.452], [-2.276, 1.73, 13.615], [-7.182, 4.373, 13.706], [-1.637, 4.669, 14.03], [0.08, 2.796, 14.846], [-3.717, 6.1, 14.559], [0.492, 5.105, 16.055], [3.37, 4.19, 15.897], [-2.087, 6.62, 16.364], [-1.331, 2.756, 17.064], [2.24, 1.664, 15.939], [-3.543, 4.229, 16.263], [1.221, 3.32, 18.028], [-4.277, 5.666, 19.073], [-1.114, 4.054, 20.379], [-1.297, 1.112, 19.537], [-6.799, 4.38, 18.478], [-4.143, 2.53, 18.795]]}}, {"contact_face": "(100)", "contact_strains_percent": [3.3, 3.3], "area_angstrom2": 64.5, "formula": "Al16As37Ga14Li39", "electron_barrier_eV": 0.24, "hole_barrier_eV": 1.5, "interface_energy_J_per_m2": -2.33, "rough_electron_barriers_at_the_semiconductors_upper_and_lower_faces_from_the_field_in_its_middle_eV": [-0.11, 0.58], "depth_of_the_deepest_atom_whose_bonding_differs_from_the_bulks_angstrom": 4.3, "k_mesh": [4, 4, 1], "largest_force_eV_per_angstrom": 0.098, "relaxation_settled": true, "thickest_mixed_layer_angstrom": 4.6, "contact_atoms": 39, "contact_atoms_over_3.6_angstrom_from_the_semiconductors": 2, "structure_from_the_learned_potential": {"lattice_angstrom": [[8.029, 0.0, 0.0], [0.0, 8.029, 0.0], [-4.583, -1.619, 33.714]], "species": ["As", "As", "Li", "Li", "Li", "Li", "Li", "As", "Li", "Li", "Li", "As", "As", "Li", "Li", "Al", "Al", "Al", "Al", "As", "As", "As", "As", "Ga", "Ga", "Ga", "Ga", "As", "As", "As", "As", "Al", "Al", "Al", "Al", "As", "As", "As", "As", "Ga", "Ga", "Ga", "Ga", "As", "As", "As", "As", "Al", "Al", "Al", "Al", "As", "As", "As", "As", "Ga", "Ga", "Ga", "Ga", "As", "As", "As", "As", "Al", "Al", "Al", "Al", "As", "As", "As", "As", "Li", "Li", "Li", "Ga", "Ga", "Li", "Li", "Li", "Li", "Li", "Li", "As", "As", "As", "As", "Li", "Li", "Li", "Li", "Li", "Li", "Li", "Li", "Li", "Li", "Li", "Li", "Li", "Li", "Li", "Li", "Li", "Li", "Li", "Li"], "cartesian_positions_angstrom": [[0.249, 7.55, -14.999], [4.217, 1.754, -14.384], [5.78, 6.796, -14.366], [1.927, 2.038, -12.793], [3.807, 4.081, -13.318], [6.134, 2.841, -12.717], [0.349, 5.322, -13.335], [5.994, 5.441, -12.177], [7.609, -0.173, -12.351], [4.494, 0.659, -12.041], [3.689, 6.106, -11.617], [2.025, 4.102, -11.405], [2.022, 8.005, -11.376], [7.613, 4.069, -10.493], [4.55, 3.893, -10.38], [6.167, 1.45, -10.069], [5.995, 6.761, -9.986], [2.084, 1.994, -9.917], [1.846, 6.088, -9.827], [4.139, 1.988, -8.571], [8.067, 1.986, -8.549], [3.992, 6.045, -8.583], [7.879, 6.024, -8.489], [4.051, 4.01, -7.125], [7.997, 3.981, -7.076], [4.013, 0.002, -7.093], [0.01, 0.011, -7.057], [6.019, 0.004, -5.674], [6.012, 4.013, -5.663], [2.019, 0.0, -5.67], [2.021, 4.015, -5.711], [6.022, 6.022, -4.256], [6.022, 2.007, -4.256], [2.007, 6.022, -4.256], [2.007, 2.007, -4.256], [0.0, 6.022, -2.844], [0.0, 2.007, -2.844], [4.015, 6.022, -2.844], [4.015, 2.007, -2.844], [0.0, 0.0, -1.422], [0.0, 4.015, -1.422], [4.015, 0.0, -1.422], [4.015, 4.015, -1.422], [6.022, 0.0, 0.0], [6.022, 4.015, 0.0], [2.007, 0.0, 0.0], [2.007, 4.015, 0.0], [6.022, 6.022, 1.411], [6.022, 2.007, 1.411], [2.007, 6.022, 1.411], [2.007, 2.007, 1.411], [0.0, 6.022, 2.822], [0.0, 2.007, 2.822], [4.015, 6.022, 2.822], [4.015, 2.007, 2.822], [0.0, 0.0, 4.245], [0.0, 4.015, 4.245], [4.015, 0.0, 4.245], [4.015, 4.015, 4.245], [6.042, -0.006, 5.688], [6.034, 4.012, 5.713], [1.993, -0.006, 5.674], [1.994, 4.006, 5.675], [1.971, 6.016, 7.044], [1.966, 1.998, 7.044], [6.044, 6.031, 7.108], [6.042, 1.993, 7.104], [3.975, 6.097, 8.539], [3.975, 1.92, 8.536], [0.032, 6.119, 8.693], [8.055, 1.895, 8.693], [2.123, 4.0, 9.007], [2.09, 8.009, 9.268], [5.437, -0.015, 9.402], [4.711, 4.013, 9.624], [7.215, 4.01, 9.689], [7.796, 8.01, 10.553], [3.615, 1.451, 11.133], [1.101, 2.444, 11.188], [3.677, 6.67, 11.214], [1.198, 5.45, 11.237], [5.812, 2.562, 11.689], [3.445, 4.022, 11.827], [1.714, 8.059, 12.234], [5.721, 7.997, 12.054], [7.614, 3.976, 12.725], [7.605, 1.319, 13.124], [3.826, 0.645, 13.594], [-0.228, 6.628, 13.045], [5.815, 5.402, 11.699], [1.873, 3.012, 13.661], [7.77, 4.306, 15.309], [4.975, 3.928, 14.008], [1.411, 0.079, 14.983], [5.7, 6.91, 14.446], [2.644, 5.868, 13.593], [-0.503, 6.924, 17.015], [3.903, 6.993, 16.432], [2.314, 4.937, 16.675], [6.067, 1.545, 15.614], [3.276, 2.145, 16.488], [0.206, 2.033, 17.524], [5.326, 8.379, 18.168], [2.005, 7.784, 18.41], [5.96, 6.122, 19.802], [5.339, 4.434, 17.275]]}, "structure_relaxed_in_r2scan": {"lattice_angstrom": [[8.029, 0.0, 0.0], [0.0, 8.029, 0.0], [-4.621, -1.595, 33.633]], "species": ["As", "As", "Li", "Li", "Li", "Li", "Li", "As", "Li", "Li", "Li", "As", "As", "Li", "Li", "Al", "Al", "Al", "Al", "As", "As", "As", "As", "Ga", "Ga", "Ga", "Ga", "As", "As", "As", "As", "Al", "Al", "Al", "Al", "As", "As", "As", "As", "Ga", "Ga", "Ga", "Ga", "As", "As", "As", "As", "Al", "Al", "Al", "Al", "As", "As", "As", "As", "Ga", "Ga", "Ga", "Ga", "As", "As", "As", "As", "Al", "Al", "Al", "Al", "As", "As", "As", "As", "Li", "Li", "Li", "Ga", "Ga", "Li", "Li", "Li", "Li", "Li", "Li", "As", "As", "As", "As", "Li", "Li", "Li", "Li", "Li", "Li", "Li", "Li", "Li", "Li", "Li", "Li", "Li", "Li", "Li", "Li", "Li", "Li", "Li", "Li"], "cartesian_positions_angstrom": [[0.217, 7.487, -15.041], [4.182, 1.761, -14.428], [5.722, 6.805, -14.397], [1.862, 2.072, -12.81], [3.601, 4.156, -13.577], [6.02, 2.949, -12.759], [0.188, 5.129, -13.729], [5.998, 5.545, -12.17], [7.711, -0.331, -12.451], [4.508, 0.678, -12.111], [3.653, 6.112, -11.759], [2.042, 4.115, -11.369], [2.048, 8.027, -11.356], [7.599, 4.122, -10.62], [4.572, 3.927, -10.468], [6.152, 1.485, -10.093], [5.996, 6.801, -9.985], [2.107, 2.018, -9.914], [1.884, 6.1, -9.82], [4.148, 1.995, -8.539], [8.07, 1.984, -8.545], [4.012, 6.062, -8.546], [7.891, 6.036, -8.49], [4.051, 4.02, -7.125], [8.009, 3.988, -7.101], [4.011, 0.018, -7.081], [0.028, 0.021, -7.066], [6.028, 0.005, -5.667], [6.023, 4.014, -5.66], [2.021, -0.004, -5.642], [2.018, 4.015, -5.699], [6.022, 6.022, -4.256], [6.022, 2.007, -4.256], [2.007, 6.022, -4.256], [2.007, 2.007, -4.256], [0.0, 6.022, -2.844], [0.0, 2.007, -2.844], [4.015, 6.022, -2.844], [4.015, 2.007, -2.844], [0.0, 0.0, -1.422], [0.0, 4.015, -1.422], [4.015, 0.0, -1.422], [4.015, 4.015, -1.422], [6.022, 0.0, 0.0], [6.022, 4.015, 0.0], [2.007, 0.0, 0.0], [2.007, 4.015, 0.0], [6.022, 6.022, 1.411], [6.022, 2.007, 1.411], [2.007, 6.022, 1.411], [2.007, 2.007, 1.411], [0.0, 6.022, 2.822], [0.0, 2.007, 2.822], [4.015, 6.022, 2.822], [4.015, 2.007, 2.822], [0.0, 0.0, 4.245], [0.0, 4.015, 4.245], [4.015, 0.0, 4.245], [4.015, 4.015, 4.245], [6.038, -0.001, 5.672], [6.032, 4.013, 5.702], [1.995, -0.003, 5.658], [1.996, 4.007, 5.665], [1.957, 6.022, 7.048], [1.949, 1.994, 7.058], [6.057, 6.032, 7.118], [6.051, 1.994, 7.119], [3.974, 6.108, 8.512], [3.972, 1.916, 8.513], [0.029, 6.132, 8.661], [8.042, 1.886, 8.673], [2.095, 4.006, 9.032], [2.034, 7.994, 9.304], [5.435, -0.013, 9.421], [4.73, 4.019, 9.621], [7.284, 4.017, 9.856], [7.784, 7.984, 10.587], [3.611, 1.404, 11.115], [1.14, 2.404, 11.202], [3.672, 6.668, 11.201], [1.25, 5.452, 11.274], [5.742, 2.539, 11.733], [3.446, 4.001, 11.813], [1.714, 8.029, 12.19], [5.708, 7.98, 12.015], [7.625, 3.932, 12.555], [7.58, 1.315, 13.178], [3.817, 0.668, 13.608], [-0.181, 6.555, 13.146], [5.772, 5.408, 11.777], [1.855, 3.08, 13.743], [7.725, 4.328, 15.295], [4.92, 3.969, 14.086], [1.4, 0.102, 14.96], [5.727, 7.088, 14.456], [2.722, 5.927, 13.649], [-0.491, 6.868, 16.996], [3.84, 6.947, 16.357], [2.303, 4.825, 16.657], [6.151, 1.651, 15.798], [3.311, 2.096, 16.516], [0.338, 2.091, 17.578], [5.194, 8.409, 18.165], [2.066, 7.881, 18.436], [5.93, 6.118, 19.661], [5.3, 4.386, 17.328]]}}, {"contact_face": "(110)", "contact_strains_percent": [5.4, -0.6], "area_angstrom2": 80.6, "formula": "Al19As46Ga20Li51", "electron_barrier_eV": -0.02, "hole_barrier_eV": 1.76, "interface_energy_J_per_m2": -2.04, "rough_electron_barriers_at_the_semiconductors_upper_and_lower_faces_from_the_field_in_its_middle_eV": [0.18, -0.22], "depth_of_the_deepest_atom_whose_bonding_differs_from_the_bulks_angstrom": 5.6, "k_mesh": [4, 4, 1], "largest_force_eV_per_angstrom": 0.062, "relaxation_settled": true, "thickest_mixed_layer_angstrom": 6.5, "contact_atoms": 51, "contact_atoms_over_3.6_angstrom_from_the_semiconductors": 4, "structure_from_the_learned_potential": {"lattice_angstrom": [[4.015, 8.029, 0.0], [-8.029, 4.015, 0.0], [-0.567, 2.927, 34.434]], "species": ["As", "Li", "Li", "Li", "Li", "Li", "Li", "Li", "Li", "Li", "As", "As", "As", "As", "As", "Li", "Li", "Li", "Li", "Al", "Al", "Li", "Al", "Al", "As", "As", "As", "As", "As", "Li", "Ga", "Ga", "Ga", "Ga", "Ga", "As", "As", "As", "As", "As", "Al", "Al", "Al", "Al", "Al", "As", "As", "As", "As", "As", "Ga", "Ga", "Ga", "Ga", "Ga", "As", "As", "As", "As", "As", "Al", "Al", "Al", "Al", "Al", "As", "As", "As", "As", "As", "Ga", "Ga", "Ga", "Ga", "Ga", "As", "As", "As", "As", "As", "Al", "Al", "Al", "Al", "Al", "As", "As", "As", "As", "As", "Li", "Li", "Li", "Ga", "Ga", "Ga", "Ga", "Li", "Li", "Li", "Li", "Li", "As", "Li", "Li", "As", "As", "As", "Li", "Li", "Li", "Li", "Li", "Li", "Li", "Li", "Ga", "As", "Li", "Li", "Li", "Li", "Li", "Li", "Li", "Li", "Li", "Li", "Li", "Li", "Li", "Li", "Li", "Li", "Li", "Li"], "cartesian_positions_angstrom": [[0.126, 2.091, -14.862], [-3.857, 4.004, -13.396], [-2.159, 6.308, -13.385], [-0.11, 4.099, -13.317], [3.841, 8.062, -13.268], [0.951, 6.686, -13.103], [-1.732, 2.093, -13.161], [-3.582, 9.252, -12.692], [-6.238, 6.032, -12.803], [-0.444, 9.216, -12.598], [2.071, 4.54, -12.135], [-6.044, 3.426, -12.156], [-1.992, 4.077, -11.552], [1.97, 8.278, -11.498], [-2.052, 7.816, -11.346], [-4.283, 4.275, -10.572], [-7.781, 4.313, -10.518], [0.327, 3.81, -10.461], [-4.397, 7.605, -10.425], [2.08, 6.136, -10.261], [-2.072, 9.948, -10.156], [0.002, 8.024, -10.028], [-2.072, 2.161, -9.975], [-1.929, 5.893, -9.894], [-4.041, 10.072, -8.658], [-0.038, 2.022, -8.604], [0.152, 5.963, -8.592], [-4.113, 2.104, -8.571], [-3.958, 5.955, -8.548], [-6.024, 4.649, -8.394], [-3.998, 8.007, -7.157], [3.853, 8.044, -7.1], [0.076, 3.96, -7.095], [-0.033, 8.029, -7.125], [-3.915, 4.05, -6.975], [-6.065, 4.022, -5.72], [2.058, 4.011, -5.699], [1.93, 8.031, -5.677], [-1.918, 4.009, -5.659], [-2.018, 8.033, -5.719], [-2.007, 10.037, -4.256], [-6.022, 6.022, -4.256], [2.007, 6.022, -4.256], [-2.007, 2.007, -4.256], [-2.007, 6.022, -4.256], [0.0, 10.037, -2.844], [-4.015, 6.022, -2.844], [-4.015, 10.037, -2.844], [0.0, 2.007, -2.844], [0.0, 6.022, -2.844], [-4.015, 4.015, -1.422], [-4.015, 8.029, -1.422], [0.0, 0.0, -1.422], [0.0, 4.015, -1.422], [0.0, 8.029, -1.422], [-6.022, 4.015, 0.0], [2.007, 4.015, 0.0], [2.007, 8.029, 0.0], [-2.007, 4.015, 0.0], [-2.007, 8.029, 0.0], [-2.007, 10.037, 1.411], [-6.022, 6.022, 1.411], [2.007, 6.022, 1.411], [-2.007, 2.007, 1.411], [-2.007, 6.022, 1.411], [0.0, 10.037, 2.822], [-4.015, 6.022, 2.822], [-4.015, 10.037, 2.822], [0.0, 2.007, 2.822], [0.0, 6.022, 2.822], [-4.015, 4.015, 4.245], [-4.015, 8.029, 4.245], [0.0, 0.0, 4.245], [0.0, 4.015, 4.245], [0.0, 8.029, 4.245], [-6.014, 3.984, 5.673], [1.995, 4.026, 5.669], [1.995, 8.049, 5.687], [-2.007, 4.023, 5.709], [-1.992, 7.993, 5.684], [1.926, 6.04, 7.058], [-1.976, 2.014, 7.103], [-1.975, 6.027, 7.144], [-6.042, 6.009, 7.03], [-1.978, 9.995, 7.068], [-4.064, 6.035, 8.542], [0.002, 9.999, 8.664], [-4.023, 9.986, 8.451], [-0.014, 6.012, 8.746], [0.036, 2.085, 8.566], [1.97, 7.922, 9.291], [1.757, 4.04, 9.196], [-1.902, 4.116, 9.461], [-4.826, 4.028, 9.856], [-1.099, 8.056, 9.958], [-7.341, 3.969, 9.724], [-3.63, 8.091, 10.101], [-3.118, 1.588, 11.34], [0.592, 5.999, 11.39], [0.016, 2.313, 11.107], [-5.156, 6.506, 11.689], [-4.848, 9.434, 12.113], [-3.633, 4.188, 12.065], [-6.359, 3.235, 12.166], [-2.381, 6.402, 11.681], [-0.553, 7.956, 12.618], [-8.91, 4.026, 11.668], [0.99, 3.795, 13.01], [1.832, 7.542, 13.711], [-1.572, 3.226, 13.201], [-4.444, 2.281, 13.706], [-2.74, 8.26, 13.872], [0.375, 1.146, 13.703], [-0.661, 5.777, 14.019], [-4.36, 5.343, 14.257], [-5.393, 8.632, 14.796], [-3.397, 10.714, 14.956], [-2.559, 6.451, 15.882], [-5.272, 3.039, 16.323], [-0.732, 8.173, 15.377], [-2.503, 4.036, 16.208], [-7.45, 4.783, 16.718], [-3.307, 8.688, 16.796], [-4.834, 6.165, 17.102], [-2.242, 1.293, 16.265], [2.635, 6.726, 16.669], [0.4, 3.337, 15.506], [-3.037, 10.82, 18.666], [-2.488, 6.449, 18.603], [-3.94, 3.799, 18.937], [1.805, 7.333, 19.616], [-6.19, 8.407, 18.497], [-6.389, 5.603, 19.638], [-0.475, 9.015, 18.302], [-0.282, 5.938, 17.192], [-0.931, 2.811, 18.345]]}, "structure_relaxed_in_r2scan": {"lattice_angstrom": [[4.015, 8.029, 0.0], [-8.029, 4.015, 0.0], [-0.632, 2.942, 34.377]], "species": ["As", "Li", "Li", "Li", "Li", "Li", "Li", "Li", "Li", "Li", "As", "As", "As", "As", "As", "Li", "Li", "Li", "Li", "Al", "Al", "Li", "Al", "Al", "As", "As", "As", "As", "As", "Li", "Ga", "Ga", "Ga", "Ga", "Ga", "As", "As", "As", "As", "As", "Al", "Al", "Al", "Al", "Al", "As", "As", "As", "As", "As", "Ga", "Ga", "Ga", "Ga", "Ga", "As", "As", "As", "As", "As", "Al", "Al", "Al", "Al", "Al", "As", "As", "As", "As", "As", "Ga", "Ga", "Ga", "Ga", "Ga", "As", "As", "As", "As", "As", "Al", "Al", "Al", "Al", "Al", "As", "As", "As", "As", "As", "Li", "Li", "Li", "Ga", "Ga", "Ga", "Ga", "Li", "Li", "Li", "Li", "Li", "As", "Li", "Li", "As", "As", "As", "Li", "Li", "Li", "Li", "Li", "Li", "Li", "Li", "Ga", "As", "Li", "Li", "Li", "Li", "Li", "Li", "Li", "Li", "Li", "Li", "Li", "Li", "Li", "Li", "Li", "Li", "Li", "Li"], "cartesian_positions_angstrom": [[0.144, 2.075, -14.829], [-3.834, 4.008, -13.414], [-2.127, 6.353, -13.36], [-0.123, 4.134, -13.353], [3.844, 8.015, -13.314], [1.016, 6.664, -13.14], [-1.748, 2.086, -13.181], [-3.577, 9.203, -12.79], [-6.182, 6.027, -12.879], [-0.452, 9.2, -12.63], [2.064, 4.53, -12.102], [-6.031, 3.444, -12.127], [-1.984, 4.084, -11.517], [1.951, 8.282, -11.465], [-2.072, 7.838, -11.282], [-4.275, 4.293, -10.591], [-7.775, 4.378, -10.586], [0.334, 3.787, -10.478], [-4.423, 7.558, -10.451], [2.087, 6.131, -10.274], [-2.093, 9.982, -10.159], [-0.005, 8.031, -10.018], [-2.096, 2.173, -9.965], [-1.914, 5.893, -9.879], [-4.048, 10.079, -8.641], [-0.063, 2.015, -8.58], [0.166, 5.965, -8.567], [-4.133, 2.116, -8.55], [-3.939, 5.946, -8.515], [-6.027, 4.643, -8.443], [-4.002, 8.019, -7.167], [3.841, 8.035, -7.102], [0.072, 3.96, -7.106], [-0.044, 8.032, -7.122], [-3.919, 4.042, -6.972], [-6.068, 4.022, -5.698], [2.05, 4.01, -5.679], [1.927, 8.032, -5.646], [-1.916, 4.009, -5.641], [-2.029, 8.032, -5.685], [-2.007, 10.037, -4.256], [-6.022, 6.022, -4.256], [2.007, 6.022, -4.256], [-2.007, 2.007, -4.256], [-2.007, 6.022, -4.256], [0.0, 10.037, -2.844], [-4.015, 6.022, -2.844], [-4.015, 10.037, -2.844], [0.0, 2.007, -2.844], [0.0, 6.022, -2.844], [-4.015, 4.015, -1.422], [-4.015, 8.029, -1.422], [0.0, 0.0, -1.422], [0.0, 4.015, -1.422], [0.0, 8.029, -1.422], [-6.022, 4.015, 0.0], [2.007, 4.015, 0.0], [2.007, 8.029, 0.0], [-2.007, 4.015, 0.0], [-2.007, 8.029, 0.0], [-2.007, 10.037, 1.411], [-6.022, 6.022, 1.411], [2.007, 6.022, 1.411], [-2.007, 2.007, 1.411], [-2.007, 6.022, 1.411], [0.0, 10.037, 2.822], [-4.015, 6.022, 2.822], [-4.015, 10.037, 2.822], [0.0, 2.007, 2.822], [0.0, 6.022, 2.822], [-4.015, 4.015, 4.245], [-4.015, 8.029, 4.245], [0.0, 0.0, 4.245], [0.0, 4.015, 4.245], [0.0, 8.029, 4.245], [-6.017, 3.99, 5.657], [1.996, 4.021, 5.641], [1.997, 8.042, 5.672], [-2.005, 4.027, 5.688], [-1.994, 7.996, 5.661], [1.916, 6.021, 7.059], [-1.981, 2.018, 7.101], [-1.973, 6.034, 7.144], [-6.043, 6.017, 7.033], [-1.984, 9.992, 7.069], [-4.062, 6.045, 8.496], [-0.007, 9.996, 8.62], [-4.03, 9.971, 8.418], [-0.016, 6.008, 8.71], [0.03, 2.083, 8.537], [1.938, 7.921, 9.293], [1.663, 4.034, 9.322], [-1.927, 4.155, 9.551], [-4.831, 4.033, 9.827], [-1.079, 8.05, 10.01], [-7.355, 3.959, 9.705], [-3.634, 8.087, 10.064], [-3.099, 1.626, 11.343], [0.66, 6.06, 11.418], [-0.024, 2.313, 11.11], [-5.149, 6.535, 11.755], [-4.826, 9.442, 12.203], [-3.653, 4.198, 12.013], [-6.391, 3.223, 12.25], [-2.388, 6.413, 11.787], [-0.539, 7.985, 12.578], [-8.956, 4.024, 11.607], [0.981, 3.812, 12.908], [1.871, 7.628, 13.786], [-1.582, 3.28, 13.283], [-4.401, 2.286, 13.739], [-2.689, 8.328, 13.898], [0.32, 1.165, 13.706], [-0.546, 5.807, 14.072], [-4.434, 5.263, 14.296], [-5.41, 8.616, 14.796], [-3.396, 10.721, 14.9], [-2.592, 6.45, 15.772], [-5.289, 3.02, 16.334], [-0.688, 8.13, 15.501], [-2.533, 4.07, 16.193], [-7.425, 4.752, 16.669], [-3.296, 8.675, 16.77], [-4.833, 6.17, 17.043], [-2.245, 1.318, 16.25], [2.627, 6.706, 16.64], [0.418, 3.319, 15.491], [-3.054, 10.788, 18.638], [-2.471, 6.486, 18.569], [-3.934, 3.827, 18.948], [1.794, 7.271, 19.576], [-6.216, 8.404, 18.446], [-6.424, 5.545, 19.564], [-0.42, 9.033, 18.335], [-0.259, 5.888, 17.138], [-0.832, 2.861, 18.275]]}}, {"contact_face": "(110)", "contact_strains_percent": [5.4, -0.6], "area_angstrom2": 80.6, "formula": "Al19As47Ga19Li50", "electron_barrier_eV": -0.03, "hole_barrier_eV": 1.76, "interface_energy_J_per_m2": -1.94, "k_mesh": [4, 4, 1], "largest_force_eV_per_angstrom": 0.071, "relaxation_settled": true, "thickest_mixed_layer_angstrom": 4.7, "contact_atoms": 50, "contact_atoms_over_3.6_angstrom_from_the_semiconductors": 9, "structure_from_the_learned_potential": {"lattice_angstrom": [[4.015, 8.029, 0.0], [-8.029, 4.015, 0.0], [-3.476, 0.029, 34.597]], "species": ["As", "Li", "Li", "Li", "Li", "Li", "Li", "Li", "Li", "Li", "As", "As", "As", "As", "As", "Li", "Li", "Li", "Li", "Al", "Li", "Al", "Li", "Al", "Al", "As", "As", "As", "As", "As", "Ga", "Ga", "Ga", "Ga", "Ga", "As", "As", "As", "As", "As", "Al", "Al", "Al", "Al", "Al", "As", "As", "As", "As", "As", "Ga", "Ga", "Ga", "Ga", "Ga", "As", "As", "As", "As", "As", "Al", "Al", "Al", "Al", "Al", "As", "As", "As", "As", "As", "Ga", "Ga", "Ga", "Ga", "Ga", "As", "As", "As", "As", "As", "Al", "Al", "Al", "Al", "Al", "As", "As", "As", "As", "As", "Ga", "Ga", "Ga", "Li", "Li", "Ga", "Li", "Li", "Li", "Li", "As", "As", "As", "As", "Li", "As", "Li", "Li", "Li", "Li", "Li", "Li", "Li", "Li", "Li", "Li", "As", "Li", "Li", "Li", "Li", "Li", "Li", "Li", "Li", "Li", "Li", "Li", "Li", "Li", "Li", "Li", "Li", "Li", "Li"], "cartesian_positions_angstrom": [[-3.682, 9.474, -14.829], [0.005, 3.941, -13.176], [2.286, 5.774, -13.319], [-2.162, 1.997, -13.036], [-3.964, 4.318, -13.159], [-6.262, 5.947, -13.173], [-3.925, 11.633, -13.169], [-1.768, 9.84, -13.097], [-3.848, 7.823, -12.895], [-0.466, 6.728, -12.569], [-1.939, 4.319, -11.79], [1.897, 7.784, -11.86], [-6.007, 7.892, -11.524], [-5.997, 3.98, -11.527], [-2.013, 8.138, -11.302], [-1.992, 2.033, -10.231], [-3.858, 3.956, -10.282], [-0.09, 3.924, -10.226], [3.862, 8.088, -10.336], [1.966, 5.986, -10.182], [0.138, 8.16, -10.16], [-1.98, 6.053, -10.047], [-4.051, 8.025, -10.036], [-6.007, 5.942, -9.97], [-2.009, 10.106, -9.881], [-0.026, 1.978, -8.611], [0.03, 6.012, -8.578], [-3.956, 2.057, -8.565], [-4.108, 10.086, -8.558], [-3.969, 5.979, -8.529], [0.027, 3.963, -7.119], [0.0, 8.08, -7.108], [-0.016, 0.06, -7.072], [-4.021, 8.039, -7.073], [-4.007, 3.968, -7.037], [-6.033, 4.012, -5.676], [2.005, 4.014, -5.686], [1.993, 8.033, -5.683], [-1.974, 4.015, -5.687], [-2.002, 8.03, -5.699], [-2.007, 10.037, -4.256], [-6.022, 6.022, -4.256], [2.007, 6.022, -4.256], [-2.007, 2.007, -4.256], [-2.007, 6.022, -4.256], [0.0, 10.037, -2.844], [-4.015, 6.022, -2.844], [-4.015, 10.037, -2.844], [0.0, 2.007, -2.844], [0.0, 6.022, -2.844], [-4.015, 4.015, -1.422], [-4.015, 8.029, -1.422], [0.0, 0.0, -1.422], [0.0, 4.015, -1.422], [0.0, 8.029, -1.422], [-6.022, 4.015, 0.0], [2.007, 4.015, 0.0], [2.007, 8.029, 0.0], [-2.007, 4.015, 0.0], [-2.007, 8.029, 0.0], [-2.007, 10.037, 1.411], [-6.022, 6.022, 1.411], [2.007, 6.022, 1.411], [-2.007, 2.007, 1.411], [-2.007, 6.022, 1.411], [0.0, 10.037, 2.822], [-4.015, 6.022, 2.822], [-4.015, 10.037, 2.822], [0.0, 2.007, 2.822], [0.0, 6.022, 2.822], [-4.015, 4.015, 4.245], [-4.015, 8.029, 4.245], [0.0, 0.0, 4.245], [0.0, 4.015, 4.245], [0.0, 8.029, 4.245], [-6.022, 4.008, 5.694], [2.002, 3.994, 5.69], [2.015, 8.046, 5.695], [-2.01, 3.999, 5.698], [-2.005, 8.029, 5.678], [2.06, 6.018, 7.039], [-2.044, 6.024, 7.046], [-2.052, 10.024, 7.069], [-6.074, 6.006, 7.095], [-1.926, 2.01, 7.116], [0.004, 6.101, 8.502], [-0.015, 10.024, 8.553], [-4.051, 5.994, 8.548], [-4.023, 10.068, 8.556], [0.046, 1.922, 8.628], [0.069, 4.024, 9.862], [-4.091, 8.063, 9.957], [-4.0, 4.008, 10.039], [-2.035, 6.014, 10.055], [-1.948, 1.863, 10.152], [-0.1, 8.066, 10.126], [2.036, 6.182, 10.148], [-2.088, 10.088, 10.219], [-3.985, 11.946, 10.232], [0.746, 1.974, 11.454], [-1.838, 3.981, 11.483], [1.984, 4.096, 11.53], [-2.15, 7.974, 11.608], [-5.822, 4.011, 11.698], [-4.408, 6.116, 11.81], [1.698, 8.037, 11.798], [-0.147, 5.905, 12.095], [-3.703, 2.467, 12.323], [2.643, 6.092, 13.039], [-2.178, 10.063, 13.208], [-1.475, 1.667, 13.539], [-0.009, 8.114, 13.828], [-3.136, 7.536, 14.044], [-2.182, 4.502, 13.988], [1.515, 3.571, 14.14], [-5.281, 4.409, 14.129], [-3.623, 2.458, 14.885], [-4.435, 7.63, 16.51], [-1.687, 6.486, 16.539], [0.936, 5.215, 16.744], [-6.856, 5.597, 16.479], [-3.931, 4.42, 16.45], [-1.405, 3.002, 16.261], [-1.463, 9.519, 16.351], [1.393, 8.521, 16.174], [3.851, 6.797, 15.916], [-4.062, 5.695, 18.909], [-1.244, 4.363, 18.884], [1.369, 3.133, 18.959], [-6.288, 3.499, 18.723], [-3.533, 2.423, 18.693], [-0.857, 0.962, 18.646], [-2.396, 8.36, 19.198], [0.352, 7.536, 18.572], [-4.91, 9.954, 18.696]]}, "structure_relaxed_in_r2scan": {"lattice_angstrom": [[4.015, 8.029, 0.0], [-8.029, 4.015, 0.0], [-3.555, 0.074, 34.615]], "species": ["As", "Li", "Li", "Li", "Li", "Li", "Li", "Li", "Li", "Li", "As", "As", "As", "As", "As", "Li", "Li", "Li", "Li", "Al", "Li", "Al", "Li", "Al", "Al", "As", "As", "As", "As", "As", "Ga", "Ga", "Ga", "Ga", "Ga", "As", "As", "As", "As", "As", "Al", "Al", "Al", "Al", "Al", "As", "As", "As", "As", "As", "Ga", "Ga", "Ga", "Ga", "Ga", "As", "As", "As", "As", "As", "Al", "Al", "Al", "Al", "Al", "As", "As", "As", "As", "As", "Ga", "Ga", "Ga", "Ga", "Ga", "As", "As", "As", "As", "As", "Al", "Al", "Al", "Al", "Al", "As", "As", "As", "As", "As", "Ga", "Ga", "Ga", "Li", "Li", "Ga", "Li", "Li", "Li", "Li", "As", "As", "As", "As", "Li", "As", "Li", "Li", "Li", "Li", "Li", "Li", "Li", "Li", "Li", "Li", "As", "Li", "Li", "Li", "Li", "Li", "Li", "Li", "Li", "Li", "Li", "Li", "Li", "Li", "Li", "Li", "Li", "Li", "Li"], "cartesian_positions_angstrom": [[-3.719, 9.519, -14.776], [-0.028, 3.974, -13.209], [2.217, 5.811, -13.382], [-2.138, 1.97, -13.103], [-3.942, 4.339, -13.196], [-6.256, 5.961, -13.211], [-3.924, 11.652, -13.19], [-1.674, 9.815, -13.194], [-3.876, 7.818, -12.926], [-0.443, 6.826, -12.711], [-1.951, 4.295, -11.728], [1.906, 7.786, -11.793], [-6.022, 7.891, -11.485], [-5.998, 3.985, -11.472], [-2.024, 8.138, -11.29], [-1.998, 2.026, -10.234], [-3.863, 3.959, -10.276], [-0.094, 3.922, -10.223], [3.861, 8.075, -10.323], [1.958, 5.986, -10.181], [0.128, 8.15, -10.17], [-1.977, 6.049, -10.064], [-4.06, 8.024, -10.04], [-6.009, 5.942, -9.965], [-2.021, 10.105, -9.883], [-0.018, 1.978, -8.572], [0.022, 6.009, -8.554], [-3.977, 2.047, -8.529], [-4.112, 10.076, -8.528], [-3.969, 5.98, -8.506], [0.018, 3.966, -7.118], [-0.004, 8.065, -7.112], [-0.014, 0.051, -7.076], [-4.022, 8.035, -7.075], [-4.008, 3.972, -7.043], [-6.032, 4.012, -5.66], [2.002, 4.013, -5.666], [1.993, 8.033, -5.667], [-1.982, 4.013, -5.666], [-2.004, 8.028, -5.675], [-2.007, 10.037, -4.256], [-6.022, 6.022, -4.256], [2.007, 6.022, -4.256], [-2.007, 2.007, -4.256], [-2.007, 6.022, -4.256], [0.0, 10.037, -2.844], [-4.015, 6.022, -2.844], [-4.015, 10.037, -2.844], [0.0, 2.007, -2.844], [0.0, 6.022, -2.844], [-4.015, 4.015, -1.422], [-4.015, 8.029, -1.422], [0.0, 0.0, -1.422], [0.0, 4.015, -1.422], [0.0, 8.029, -1.422], [-6.022, 4.015, 0.0], [2.007, 4.015, 0.0], [2.007, 8.029, 0.0], [-2.007, 4.015, 0.0], [-2.007, 8.029, 0.0], [-2.007, 10.037, 1.411], [-6.022, 6.022, 1.411], [2.007, 6.022, 1.411], [-2.007, 2.007, 1.411], [-2.007, 6.022, 1.411], [0.0, 10.037, 2.822], [-4.015, 6.022, 2.822], [-4.015, 10.037, 2.822], [0.0, 2.007, 2.822], [0.0, 6.022, 2.822], [-4.015, 4.015, 4.245], [-4.015, 8.029, 4.245], [0.0, 0.0, 4.245], [0.0, 4.015, 4.245], [0.0, 8.029, 4.245], [-6.022, 4.011, 5.672], [2.003, 3.993, 5.665], [2.012, 8.038, 5.666], [-2.009, 4.0, 5.667], [-2.006, 8.034, 5.652], [2.056, 6.014, 7.044], [-2.034, 6.024, 7.036], [-2.048, 10.026, 7.074], [-6.069, 6.007, 7.102], [-1.941, 2.004, 7.105], [0.006, 6.086, 8.454], [-0.013, 10.024, 8.506], [-4.032, 6.012, 8.492], [-4.022, 10.066, 8.525], [0.028, 1.914, 8.573], [0.09, 4.004, 9.866], [-4.093, 8.047, 9.984], [-3.99, 4.032, 10.031], [-2.025, 6.018, 10.076], [-1.95, 1.878, 10.144], [-0.101, 8.047, 10.137], [2.025, 6.166, 10.15], [-2.073, 10.066, 10.229], [-3.975, 11.959, 10.218], [0.73, 1.97, 11.633], [-1.824, 3.979, 11.466], [1.985, 4.092, 11.523], [-2.146, 7.968, 11.626], [-5.808, 4.007, 11.66], [-4.394, 6.119, 11.989], [1.734, 8.039, 11.747], [-0.097, 5.85, 12.221], [-3.711, 2.442, 12.298], [2.687, 6.09, 13.102], [-2.154, 10.066, 13.259], [-1.456, 1.656, 13.576], [0.074, 8.093, 13.849], [-3.105, 7.56, 14.087], [-2.19, 4.503, 13.979], [1.576, 3.568, 14.147], [-5.29, 4.41, 14.135], [-3.597, 2.411, 14.813], [-4.459, 7.585, 16.514], [-1.688, 6.454, 16.505], [0.939, 5.22, 16.735], [-6.846, 5.611, 16.484], [-3.948, 4.349, 16.409], [-1.418, 3.009, 16.221], [-1.421, 9.6, 16.336], [1.396, 8.536, 16.207], [3.877, 6.754, 15.912], [-4.09, 5.7, 18.872], [-1.267, 4.364, 18.899], [1.434, 3.276, 18.996], [-6.345, 3.529, 18.757], [-3.539, 2.447, 18.703], [-0.849, 1.018, 18.683], [-2.531, 8.423, 19.091], [0.302, 7.582, 18.607], [-5.055, 10.005, 18.682]]}}], "notes_on_the_results": {"notes": ["in cells 1, 2, 3 and 4 the two interfaces together are rich in the semiconductor's anions, as the search could choose among a face's endings and add atoms; a real contact with fewer to draw on could have another barrier", "at electron barriers under 0.18 eV the Fermi level is inside r²SCAN's own conduction band, whose electrons may hold the barrier up", "in all of its cells the two crystals have mixed, so the interface isn't abrupt: the barrier there is that of the mixed layer found, and not of the contact's own crystal and face, and the interface energy includes the heat of that reaction, as far as this thin cell and short search let it go", "the search could add or remove atoms at the chemical potentials given, as if from a reservoir, and the interface energy includes what that gained; had the two crystals been their only source, with pure elements left over or the alloy's proportions shifted, the same cells would give −1.80 J/m², or less if those elements reacted in turn", "in cells 1, 2 and 3 the thin contact has sheared, changed its structure or lost its order, as most atoms in its middle have left its crystal's sites, and the interface energy includes what that gained", "along (001) this ordered alloy is a stack of pure planes, and the search tried only three of each face's four endings, so which parent compound's layer meets the contact, and a surplus of up to a plane, may come from that limit or from only a slight preference"]}, "run_times": ["structure search with the learned potential PET-MAD, 4 runs (84 to 136 atoms): 412 to 698 s each on 16 vCPUs (AMD EPYC, Intel Xeon).", "r²SCAN relaxation in our DFT code, 4 runs (84 to 136 atoms): 81 to 188 s each on 16 vCPUs (AMD EPYC, Intel Xeon).", "r²SCAN single point in our DFT code (84 atoms): 260 s on 16 vCPUs (AMD EPYC).", "r²SCAN single point in our DFT code, 3 runs (106 to 136 atoms): 85 to 408 s each on 16 vCPUs (AMD EPYC, Intel Xeon)."]}